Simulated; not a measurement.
{"formula": "Ni2VSn", "space_group": "C2/m", "property": "surface energy and work function", "of": {"face": "(1 0 0)", "terminations": ["Ni, with Sn at 0.87 Å and Ni at 1.74 Å beneath it as cut", "V, with Ni at 0.85 Å beneath it as cut"]}, "method": {"name": "r²SCAN on a slab", "program": "dft", "known_error": "In our r²SCAN tests on four faces of Fe and Ni, work functions were 0.25 to 1.0 eV too low, and Fe's mean surface energy matched measurement; other magnets' are untested."}, "notes": ["The slab was started in the crystal's magnetic order, and no other was tried at the face.", "The surface stress is rough: in our test on one face of a metal, it went from 0.8 to 1.9 N/m with the mesh and the thickness.", "The moments are sizes, for each element's outermost atoms, however deep those lie. Each is within a sphere whose radius is about 0.4 of its atom's shortest bond, so a change in that bond at the face changes the value by that alone.", "The cut breaks 25.5 Ni–V (2.60 to 2.62 Å), 19.2 V–Sn (2.93 to 3.16 Å), 12.8 Ni–Ni (2.92 Å) and 12.8 Ni–Sn (2.59 to 2.61 Å) bonds per nm², for the two new faces together.", "The slab's two sides differ, so its energy and stress are their means, and any pair of numbers is in the order of the terminations.", "The slab is bare and stoichiometric. A learned potential (PET-OMat) chose its cut and starting positions, from which r²SCAN relaxed it, with its middle held. A reconstruction may have been missed, and no other thickness was tried.", "The values leave out spin–orbit coupling.", "The remaining notes are on the crystal's structure and ground state.", "r²SCAN can give a metal moments that are too large, or that the real one lacks, and can choose the wrong order."], "caution": "Some of these results are doubtful; see the notes after them.", "values": {"mean_surface_energy_J_per_m2": 1.71, "work_function_eV": [3.94, 3.9], "mean_tensile_surface_stress_averaged_over_directions_N_per_m": 0.6, "outer_atoms_move_out_from_slab_middle_A": [{"Ni": -0.44}, {"V": -0.15}], "moment_within_spheres_of_topmost_atoms_μB": [{"V": 1.02}, {"V": 2.28}], "their_moment_within_spheres_in_the_crystal_μB": [{"V": 1.59}, {"V": 1.59}]}, "structure": {"cell": {"a": 7.55, "b": 4.149, "c": 7.574, "beta": 113.27}, "sites": [["Ni", "4i", 0.1224, 0, 0.3716], ["Ni", "4i", 0.3746, 0, 0.1251], ["V", "4i", 0.2513, 0, 0.7503], ["Sn", "2a", 0, 0, 0], ["Sn", "2d", 0, 0.5, 0.5]], "relaxed_in": "r²SCAN", "starting_structure": "a measured one from the Crystallography Open Database", "slab": {"atoms": 32, "thickness_A": 13.9, "surface_cell": {"a": 4.15, "b": 7.55, "gamma": 90.0}}}, "ground_state": {"method": "r²SCAN", "program": "dft", "energy_above_hull_meV_per_atom": 84, "magnetic_order": "antiferromagnetic"}, "notes_on_the_results": {"notes": ["Another cut of this face gives 1.65 J/m².", "Another cut of this face, which the learned potential puts about as low or lower, wasn't calculated to the end or failed a check.", "The remaining notes are on the crystal's structure and ground state.", "The crystal's structure is within 0.1 Å of space group I4/mmm.", "The crystal's relaxation began in space group Fm-3m with 4 atoms in the primitive cell, and didn't keep that symmetry."]}, "run_times": {"this_property": ["The learned potential PET-OMat, first guess at the structure, which DFT may not use (16 atoms): 8 s on 4 vCPUs (AMD EPYC).", "The learned potential PET-OMat, screening and relaxations of candidate slabs, 3 runs (at most 96 atoms): from 57 s (1 face) to 3.5 min (9 faces) on 16 vCPUs, summing to 5.7 min.", "r²SCAN relaxation in a fixed cell, 6 runs (spin-polarised, cell with vacuum): from 84 s (32 atoms, 45 k-points, 5 steps) to 14 min (64 atoms, 27 k-points, 15 steps) on 16 vCPUs (AMD EPYC), summing to 37 min.", "r²SCAN single point, 9 runs (spin-polarised): from 2.1 min (32 atoms, 112 k-points, cell with vacuum) to 7.2 min (64 atoms, 56 k-points, cell with vacuum) on 16 vCPUs (AMD EPYC), summing to 34 min.", "Together these used 20 vCPU-hours.", "These runs were for 6 cuts of its faces together."]}}